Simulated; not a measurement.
{"formula": "IrSn", "space_group": "P6_3/mmc", "property": "Bader charges", "method": {"name": "r²SCAN, with Bader's analysis of the density", "program": "our DFT code", "known_error": "In our tests on over 100 crystals, our DFT code's and VASP's mean charges of an element differed by 0.01 e in the median, and by about 0.3 e at most, in perchlorates, where our DFT code's match a calculation with all the electrons."}, "notes": ["A Bader charge is not an oxidation state: in a salt it's usually smaller, and in an alloy it also counts how the atoms share the space.", "Our own script averages the atoms' charges, and gives any maximum of the density on a bond between two like atoms of a non-metal or metalloid to those atoms.", "Electrons between the atoms, as in an electride, count as an atom's unless the density has a maximum there.", "The values leave out spin–orbit coupling."], "structure": {"cell": {"a": 3.989, "c": 5.634}, "sites": [["Ir", "2a", 0, 0, 0], ["Sn", "2c", "1/3", "2/3", 0.25]], "relaxed_in": "r²SCAN", "starting_structure": "a measured one from the Crystallography Open Database"}, "values": {"mean_charges_e": {"Ir": -0.92, "Sn": 0.92}, "mean_basin_volumes_Å3": {"Ir": 21.7, "Sn": 17.2}}, "ground_state": {"method": "r²SCAN", "program": "our DFT code", "energy_above_hull_meV_per_atom": 0, "magnetic_order": "none"}, "run_times": {"this_property": ["Our DFT code, r²SCAN single point with Bader charges (4 atoms, 3,468 k-points): 32 s on 4 vCPUs (Intel Xeon)."]}}